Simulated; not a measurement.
{"formula": "BaMn2(P2O7)2", "space_group": "P-1", "property": "magnetocrystalline anisotropy and orbital moments", "method": {"name": "r²SCAN with spin–orbit coupling, in the projected form, by second variation", "program": "dft", "known_error": "Our tests hardly cover such a crystal, and so don't give its error. r²SCAN has no unique form for spins that can tilt. On 60 random magnets with small cells, in the DFT code but with older PAW data and coarser k-meshes, the spin–orbit part in its multicollinear form, which we trust less, differed from the projected form's by a median of 21%, and had the other sign for 6. In the projected form, second variation came within 10% of self-consistent runs for 56 of the 58 of those that had both."}, "notes": ["None of the insulators with first-row d³ or high-spin d⁵ ions that we set against measurement had a measured anisotropy over 0.3 meV per magnetic atom. Where the calculated one was larger, PBE and r²SCAN have differed by as much as a factor of two or three.", "The anisotropy is for 0 K, and includes the dipolar energy. We haven't tested the orbital moments against measurements.", "An element's sites are numbered as they come in the structure.", "The remaining notes are on the crystal's structure and ground state.", "In our tests on oxides, the gap in r²SCAN with a U missed measured ones by 0.5 eV on average, and was about as often too wide as too narrow.", "r²SCAN+U can choose the wrong magnetic order, or give one to a crystal that really has none."], "caution": "Some of these results are doubtful; see the notes after them.", "structure": {"cell": {"a": 6.038, "b": 6.101, "c": 8.196, "alpha": 96.87, "beta": 100.2, "gamma": 105.08}, "sites": [["Ba", "1a", 0, 0, 0], ["Mn", "2i", 0.3798, 0.6918, 0.2324], ["P", "2i", 0.1764, 0.4697, 0.8028], ["P", "2i", 0.4797, 0.2448, 0.3356], ["O", "2i", 0.0726, 0.6872, 0.269], ["O", "2i", 0.2028, 0.647, 0.9546], ["O", "2i", 0.2558, 0.6036, 0.6566], ["O", "2i", 0.3164, 0.3664, 0.2372], ["O", "2i", 0.3288, 0.3059, 0.836], ["O", "2i", 0.4339, 0.0157, 0.2172], ["O", "2i", 0.4532, 0.2299, 0.5105]], "relaxed_in": "r²SCAN+U (U = 1.7 eV on Mn)", "starting_structure": "a guess, made by putting other elements into another crystal's structure, and relaxing or resizing it with learned potentials"}, "values": {"anisotropy_constant_MJ_per_m3": 0.81, "anisotropy_energy_meV_per_magnetic_atom": 0.71, "easy_axis": "[0.57 0.29 1]", "direction_is_clear_of_the_known_error": null, "orbital_moments_μB": {"spins along [0.57 0.29 1]": {"Mn": -0.025}, "spins along [0.14 1 −0.01]": {"Mn": -0.004}}}, "ground_state": {"method": "r²SCAN+U", "program": "dft", "energy_above_hull_meV_per_atom": 0, "magnetic_order": "antiferromagnetic"}, "notes_on_the_results": {"notes": ["In the calculated order, spins are opposed in all of the Mn–Mn pairs at 4.87 Å and in all at 5.14 Å. The real crystal's pattern can be another.", "These values may be far off, even in sign, since it is an insulator whose Mn has 4 of one spin's d orbitals, and none of the other's, over 80% full.", "Spin–orbit coupling is added to the collinear state by second variation. In r²SCAN the spin moments within atomic spheres are Mn ±3.32, O7 ±0.04 μB. This calculation leaves out the U, so its moments and gap differ from the ground state's. Without spin–orbit coupling, and on a rough k-mesh, the gap is about 1.2 eV.", "The easiest direction comes out as [0.57 0.29 1]. Spins along [0.14 1 −0.01] cost 0.71 meV per magnetic atom more, and along [1 0.09 −0.15], the hardest, 0.71. The barrier between the first two is K = 0.81 MJ/m³.", "In meV per magnetic atom, the energy along [0.14 1 −0.01] less that along [0.57 0.29 1] is made of +0.73 from spin–orbit coupling in second variation and −0.01 from the dipolar fields between the atoms (without a sample's shape). Half the change in each element's spin–orbit energy is Ba +0.00, Mn +0.75, P +0.00, O −0.02. That splits what two elements cause together equally between them, and would add up to the first part if second order were exact.", "Orbital moments are means over a site's atoms, projected on orthogonalised (Löwdin) atomic orbitals, in second variation, and positive where parallel to the atom's spin.", "The dipolar part is summed over the spin density of the run without spin–orbit coupling. It leaves out each atom's field on itself, taking an atom to be all the points that lie nearest to it. With touching spheres as the atoms, it would be +0.00 meV per magnetic atom, in place of −0.01.", "In its projected form, r²SCAN sees the spin density only along the direction that is being tested, so a tilt of the spins away from that direction has no exchange field.", "The finest k-mesh has 320 points, with a smearing of 0.05 eV. The directions are compared by their free energies at that smearing. The PAW data and the cutoff, of 594 eV, are the defaults of the DFT code."]}, "run_times": {"this_property": ["r²SCAN single point (21 atoms, 40 k-points, spin-polarised): 45 s on 4 vCPUs (Intel Xeon).", "NumPy and SciPy, dipolar sum over the spin density: 17 s on 4 vCPUs (Intel Xeon).", "r²SCAN single point with force-theorem magnetic anisotropy, continued from the converged state, 2 runs (21 atoms, 40 k-points, spin-polarised): 1.9 min and 8.2 min (320-point k-mesh for the non-self-consistent bands) on 4 vCPUs (Intel Xeon).", "Together these used 45 vCPU-minutes."]}}